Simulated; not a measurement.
{"formula": "ScNi2RhB", "space_group": "P4/mmm", "property": "Bader charges", "method": {"name": "r²SCAN, with Bader's analysis of the density", "program": "our DFT code", "known_error": "In our tests on over 100 crystals, our DFT code's and VASP's mean charges of an element differed by 0.01 e in the median, and by about 0.3 e at most, in perchlorates, where our DFT code's match a calculation with all the electrons."}, "notes": ["A Bader charge is not an oxidation state: in a salt it's usually smaller, and in an alloy it also counts how the atoms share the space.", "Our own script averages the atoms' charges, and gives any maximum of the density on a bond between two like atoms of a non-metal or metalloid to those atoms.", "Electrons between the atoms, as in an electride, count as an atom's unless the density has a maximum there."], "caution": "The crystal's structure or ground state is in some doubt; see the notes after the results.", "structure": {"cell": {"a": 3.9, "c": 4.068}, "sites": [["Sc", "1a", 0, 0, 0], ["Ni", "2e", 0, 0.5, 0.5], ["Rh", "1c", 0.5, 0.5, 0], ["B", "1d", 0.5, 0.5, 0.5]], "relaxed_in": "r²SCAN", "starting_structure": "a calculated one from the Alexandria database"}, "values": {"mean_charges_e": {"Sc": 1.67, "Ni": -0.28, "Rh": -0.81, "B": -0.3}, "mean_basin_volumes_Å3": {"Sc": 10.2, "Ni": 13.3, "Rh": 18.0, "B": 7.1}}, "ground_state": {"method": "r²SCAN", "program": "our DFT code", "energy_above_hull_meV_per_atom": 97, "magnetic_order": "antiferromagnetic", "kind_of_order_is_decided_in_this_method": false}, "notes_on_the_results": {"notes": ["The remaining notes are on the crystal's structure and ground state.", "The magnetic order is undecided, since the lowest states are too close to rank with confidence. DFT often gives a metal weak moments that the real one lacks, so this one's may not be real."]}, "run_times": {"this_property": ["Our DFT code, r²SCAN single point with Bader charges (5 atoms, 1,400 k-points, spin-polarised): 94 s on 4 vCPUs (Intel Xeon)."]}}